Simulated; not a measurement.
{"formula": "Tm2Ni21B6", "space_group": "Fm-3m", "property": "magnetic moments under pressure", "method": {"name": "r²SCAN, from cells of slightly less and more volume with the shape and atoms relaxed, at 0 K", "program": "our DFT code", "known_error": "In our tests of r²SCAN on three strongly magnetic metals, the net moment's fall with pressure was within 12% of the measured one in two of them, but three times too small in YFe₂, and in 29 crystals whose d ln m/d ln V was 1 or more, another meta-GGA found no magnetic order in half, and typically differed by a factor of two in the rest; none of those tests used our PAW files with 4f in the core."}, "notes": ["The remaining notes are on the crystal's structure and ground state.", "Tm is calculated as trivalent, with its 4f electrons held in the core, so their moment and levels are left out. Its PAW file is pslibrary's, regenerated with an added f projector that was set by agreement with VASP."], "caution": "The crystal's structure or ground state is in some doubt; see the notes after the results.", "values": {"log_moment_slope_with_log_volume": null, "hydrostatic_bulk_modulus_GPa": 222}, "structure": {"cell": {"a": 10.541}, "sites": [["Tm", "8c", 0.25, 0.25, 0.25], ["Ni", "4a", 0, 0, 0], ["Ni", "32f", 0.3873, 0.3873, 0.3873], ["Ni", "48h", 0, 0.1685, 0.1685], ["B", "24e", 0.2705, 0, 0]], "relaxed_in": "r²SCAN", "starting_structure": "a measured one from the Crystallography Open Database"}, "ground_state": {"method": "r²SCAN", "program": "our DFT code", "energy_above_hull_meV_per_atom": 0, "magnetic_order_without_4f_moments": "ferromagnetic"}, "notes_on_the_results": {"notes": ["With 2% less and more volume (steps of 0.02 in ln V), and the shape and atoms relaxed, in the same magnetic order, the pressure changes by +4.64 and −4.23 GPa, which is a bulk modulus of 222 GPa.", "The moments are too weak for a slope, at 0.049 μB per atom. From the squeezed cell to the stretched one, the integral of the spin density's size is 0.043, 0.049 and 0.054 μB per atom.", "The remaining notes are on the crystal's structure and ground state.", "DFT often gives a metal weak moments, outside its 4f shells, that the real one lacks, so this one's may not be real. In the real crystal, ordered 4f spins can induce such weak moments, and set their order."]}, "run_times": {"this_property": ["Our DFT code, r²SCAN relaxation in a fixed cell, 3 runs (29 atoms, 7×7×7 k-mesh, spin-polarised): from 54 s (3 steps) to 60 s (4 steps) on 16 vCPUs (AMD EPYC), summing to 2.8 min."]}}